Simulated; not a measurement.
{"formula": "Bi2O2(SO4)", "space_group": "C2/c", "property": "point defect", "of": {"defect": "interstitial Li"}, "method": {"name": "HSE06 supercell at one k-point, with the atoms held where r²SCAN left them after a search in PBEsol, and corrected for its size", "program": "VASP 6.6.1, with our DFT code for the band gap and the permittivities, and pydefect 0.10.1 for the correction", "known_error": "This sort of defect wasn't checked systematically, but donors' levels deeper than 0.1 eV were 0.3 eV from measured ones on average, and anion vacancies' 0.5 eV."}, "notes": ["Charges from +1 to −1 were calculated, in a supercell of 90 atoms whose images lie 9.5 Å apart. There, at one mean-value k-point, away from Γ, VASP relaxed seven defect structures with PBEsol, and then, with r²SCAN, the best at each charge that the defect held. A relaxation stops, often at its first step in the second functional, once it is predicted to gain under 4 meV more in the first or 8 meV in the second, and that gain is counted. One that runs out of steps may have up to 50 meV left. The size correction (after Kumagai and Oba) uses a static permittivity of 23 to 59 by axis.", "Only its likeliest places were calculated, so a lower one may have been missed. Only the nearest neighbours are listed, so longer bonds may be left out.", "In such a compound of Bi, HSE06's gap may be too wide as well as too narrow, and the levels' depths err with it.", "The remaining notes are on the crystal's structure and ground state.", "With spin–orbit coupling a gap in r²SCAN is usually too narrow, so it needn't be nearer the real one than the gap without."], "caution": "Some of these results are doubtful; see the notes after them.", "values": {"host_band_gap_eV": 4.04, "stable_charges": [1], "further_charges_may_be_stable": true, "transition_levels": []}, "structure": {"cell": {"a": 14.227, "b": 4.229, "c": 8.191, "beta": 106.66}, "sites": [["Bi", "8f", 0.1678, -0.0115, 0.0833], ["S", "4e", 0, 0.4499, 0.25], ["O", "8f", 0.0084, 0.246, 0.4006], ["O", "8f", 0.09, 0.3561, 0.7826], ["O", "8f", 0.248, 0.4735, 0.622]], "relaxed_in": "r²SCAN", "starting_structure": "a calculated one from the Open Quantum Materials Database"}, "ground_state": {"method": "r²SCAN", "program": "our DFT code", "energy_above_hull_meV_per_atom": 0, "magnetic_order": "none"}, "notes_on_the_results": {"notes": ["VASP then ran HSE06 on four of the defect's structures and on the perfect cell, with the atoms held. Those are the states that were stable in r²SCAN or might become so, and the hybrid hasn't tested any other charge. The valence-band top is the perfect cell's highest level, moved by r²SCAN's step from its k-point to the true top, and the gap of 4.0 eV is HSE06's by our DFT code. These values leave out spin–orbit coupling, which narrows the ground state's gap by 0.65 eV.", "The study in r²SCAN has these doubts. A charge more negative than 0 would be unusual for this defect, and isn't counted. Whether a charge more negative than +1 is stable isn't known, since that turns on an energy that this method can't give. The hybrid ran only on its structures, so a level beside a charge of −1 isn't settled here either.", "As the Fermi level rises through the gap, the defect's charge seems to go from +1 to −1. (+1/−1) isn't settled, and came out 3.27 eV above the valence-band top and 0.77 eV below the conduction-band bottom. It takes more than one electron at once (negative U), and there the charge 0 lies 0.44 eV higher.", "Counting from the valence-band top, the study from r²SCAN's energies, in the same gap, has (+1/−1) at 3.41 eV. Not all of that study's levels are settled.", "At a charge of +1, it has 5 O at 1.89 to 2.24 Å. At a charge of −1, it has 3 O at 1.84 to 1.92 Å, and one Bi atom has moved 1.0 Å away from it.", "At a charge of −1 the defect has more electrons than its kind usually holds. The extra electrons may be trapped on the host's atoms beside it, and no run shows whether they would be lower if trapped far away.", "The remaining notes are on the crystal's structure and ground state.", "Without spin–orbit coupling, a wide gap in r²SCAN of an oxide of Bi is typically within about 10% of the measured edge of absorption."]}, "run_times": {"this_property": ["Our DFT code, r²SCAN single point (18 atoms, 36 k-points): 14 s on 4 vCPUs (Intel Xeon Platinum 8259CL).", "Our DFT code, HSE06 single point with band energies (18 atoms, 25 k-points, bands at 5 k-points): 57 s on 16 vCPUs (AMD EPYC).", "Our DFT code, r²SCAN single point with band energies (18 atoms, 80 k-points, bands at 4 k-points): 14 s on 4 vCPUs (AMD EPYC).", "Our DFT code, r²SCAN DFPT Γ-point phonons, permittivity and Born charges with their ground state (18 atoms, 36 k-points, further k-points of its own for the field's response): 30 s on 16 vCPUs (AMD EPYC).", "Our DFT code, r²SCAN DFPT Γ-point phonons with their ground state (18 atoms, 144 k-points): 60 s on 16 vCPUs (AMD EPYC).", "pydefect, finite-size charge corrections, 12 runs: 2 to 4 s each on 4 vCPUs, summing to 33 s.", "Its runs, timed or not, include those on the perfect crystal, and the semilocal search for the defect's structures."]}}